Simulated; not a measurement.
{"formula": "CaTe2O5", "space_group": "P2_1/c", "property": "band gap", "method": {"name": "HSE06, without phonons or spin–orbit coupling, but for the values that name the coupling", "program": "dft"}, "notes": ["HSE06's band edges were sought on its k-mesh, at points where the ground state's bands lie at or near their edges, and where its own levels pointed to a narrower gap. So a place that symmetry doesn't fix is usually taken from those bands, and is only rough.", "The change that spin–orbit coupling makes to the gap is from HSE06 made self-consistent with it.", "Coordinates of k are in the reciprocal axes of the conventional cell."], "values": {"band_gap_eV": 4.72, "gap_type": "indirect", "valence_top_at": "near k = (0.5, 0.24, 0)", "conduction_bottom_at": "Γ", "least_direct_gap_eV": 4.82, "least_direct_gap_at": "Γ", "band_gap_with_spin_orbit_eV": 4.7, "least_direct_gap_with_spin_orbit_eV": 4.8}, "structure": {"cell": {"a": 9.469, "b": 5.735, "c": 11.093, "beta": 114.76}, "sites": [["Ca", "4e", 0.0221, 0.2012, 0.1396], ["Te", "4e", 0.2612, 0.6809, 0.2215], ["Te", "4e", 0.3492, 0.143, 0.4901], ["O", "4e", 0.1171, 0.6428, 0.5866], ["O", "4e", 0.1391, 0.511, 0.2855], ["O", "4e", 0.2043, 0.522, 0.8453], ["O", "4e", 0.2253, 0.0883, 0.5977], ["O", "4e", 0.4779, 0.6066, 0.0909]], "relaxed_in": "r²SCAN", "starting_structure": "a measured one from the Crystallography Open Database"}, "ground_state": {"method": "r²SCAN", "program": "dft", "energy_above_hull_meV_per_atom": 0, "band_gap_eV": 3.89, "band_gap_with_spin_orbit_eV": 3.88, "magnetic_order": "none"}, "notes_on_the_results": {"on_the_method": {"known_error": "In our tests on crystals other than halides to which it gave 4 to 6 eV, HSE06 missed 14 measured band gaps by 0.4 eV on average, nearly always too narrow, and 28 edges of absorption by as much, either way."}}, "run_times": {"this_property": ["HSE06 single point with band energies, 2 runs (32 atoms, bands at 1 k-point): 27 s (9 k-points) and 34 s (12 k-points) on 16 vCPUs (AMD EPYC).", "HSE06+SOC single point with band energies (32 atoms, 9 k-points, bands at 1 k-point): 2.5 min on 32 vCPUs (AMD EPYC).", "Together these used 96 vCPU-minutes."]}}